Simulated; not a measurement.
{"formula": "LaNiSb", "space_group": "P6_3/mmc", "property": "surface energy and work function", "of": {"face": "(0 0 0 1)", "termination": "half a plane of La, with NiSb at 2.14 Å beneath it as cut"}, "method": {"name": "r²SCAN on a slab", "program": "dft", "known_error": "In our r²SCAN tests, work functions were 0.2 eV too low on average and up to 0.7 (37 faces of 16 crystals), and five elements' mean surface energies within 21% of measurement; compounds' are untested."}, "notes": ["The slab has no spin, so any moment that Ni would take up at the face is left out.", "The surface stress is rough: in our test on one face of a metal, it went from 0.8 to 1.9 N/m with the mesh and the thickness.", "The cut leaves half of one plane on each side, and a face that ends in a whole plane can have very different values.", "The cut breaks 17.9 La–Ni (3.32 Å) and 17.9 La–Sb (3.32 Å) bonds per nm², for the two new faces together.", "The slab is bare and stoichiometric. A learned potential (PET-OMat) chose its cut and starting positions, from which r²SCAN relaxed it. A reconstruction may have been missed, and no other thickness was tried.", "The values leave out spin–orbit coupling."], "structure": {"cell": {"a": 4.396, "c": 8.54}, "sites": [["La", "2a", 0, 0, 0], ["Ni", "2c", "1/3", "2/3", 0.25], ["Sb", "2d", "1/3", "2/3", 0.75]], "relaxed_in": "r²SCAN", "starting_structure": "a calculated one from the Materials Project", "slab": {"atoms": 24, "thickness_A": 17.1, "surface_cell": {"a": 4.4, "b": 7.61, "gamma": 90.0}}}, "values": {"surface_energy_J_per_m2": 1.25, "work_function_eV": 1.67, "tensile_surface_stress_averaged_over_directions_N_per_m": -0.1, "outer_atoms_move_out_from_slab_middle_A": {"La": -0.43}}, "ground_state": {"method": "r²SCAN", "program": "dft", "energy_above_hull_meV_per_atom": 55, "magnetic_order": "none"}, "notes_on_the_results": {"notes": ["Another cut of this face gives 1.38 J/m², as the mean of its two sides."]}, "run_times": {"this_property": ["The learned potential PET-OMat, first guess at the structure, which DFT may not use (6 atoms): 8 s on 4 vCPUs (AMD EPYC).", "The learned potential PET-OMat, screening and relaxations of candidate slabs, 3 runs (at most 112 atoms): from 27 s (1 face) to 6.7 min (13 faces) on 16 vCPUs, summing to 8.4 min.", "r²SCAN relaxation in a fixed cell, 5 runs (cell with vacuum): from 13 s (12 atoms, 81 k-points, 4 steps) to 95 s (30 atoms, 36 k-points, 5 steps) on 16 vCPUs (AMD EPYC), summing to 4.4 min.", "r²SCAN single point, 5 runs: from 36 s to 59 s (both of those: 24 atoms, 91 k-points, cell with vacuum) on 16 vCPUs (AMD EPYC), summing to 3.8 min.", "r²SCAN single point, 4 runs: from 14 s (6 atoms, 1,352 k-points) to 87 s (6 atoms, 1,495 k-points) on 4 vCPUs (AMD EPYC), summing to 3.4 min.", "Together these used 4.7 vCPU-hours.", "These runs were for 5 cuts of its faces together."]}}